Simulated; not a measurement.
{"formula": "TiPd5Zn4", "space_group": "P4/mmm", "property": "plasma frequency and Fermi velocity", "method": {"name": "r²SCAN", "program": "The DFT code and BoltzTraP2 26.3.1", "known_error": "In our tests on 28 metals, its plasma frequencies missed the measured ones by 13% in the median and were mostly too high, most of all in the magnets Fe and FeSn, at 1.7 and 2.6 times the measured."}, "notes": ["BoltzTraP2 interpolated the bands from 1380 irreducible k-points. The sums over the Fermi surface are at 300 K, without spin–orbit coupling. The plasma frequency is Drude's, unscreened. All electrons are taken to have one mean free path λ, which isn't calculated. Correlations that make electrons heavier are left out.", "These are the figures of the magnetic order that is given, and can change much with that order.", "The remaining notes are on the crystal's structure and ground state.", "r²SCAN can give a metal moments that are too large, or that the real one lacks, and can choose the wrong order."], "caution": "The crystal's structure or ground state is in some doubt; see the notes after the results.", "values": {"plasma_frequency_eV": 4.9, "rms_fermi_velocity_1e5_m_per_s": 5.99, "resistivity_times_mean_free_path_1e-16_ohm_m2": 13.8, "lowest_plasma_frequency_eV": 4.81, "highest_plasma_frequency_eV": 5.07, "resistivity_times_mean_free_path_along_best_axis_1e-16_ohm_m2": 13.1, "resistivity_times_mean_free_path_along_worst_axis_1e-16_ohm_m2": 15.5}, "structure": {"cell": {"a": 2.88, "c": 17.155}, "sites": [["Ti", "1a", 0, 0, 0], ["Pd", "1d", 0.5, 0.5, 0.5], ["Pd", "2h", 0.5, 0.5, 0.1086], ["Pd", "2h", 0.5, 0.5, 0.3046], ["Zn", "2g", 0, 0, 0.2072], ["Zn", "2g", 0, 0, 0.4024]], "relaxed_in": "r²SCAN", "starting_structure": "a calculated one from the Alexandria database"}, "ground_state": {"method": "r²SCAN", "program": "dft", "energy_above_hull_meV_per_atom": 17, "magnetic_order": "antiferromagnetic", "kind_of_order_is_decided_in_this_method": false}, "notes_on_the_results": {"notes": ["The plasma frequency is 4.81 eV in the ab plane and 5.07 along c, with a root mean square of 4.90. On their own k-mesh, these sums have 0.36 states per eV and atom at the Fermi level.", "The resistivity times λ is 13.1 × 10⁻¹⁶ Ω m² in the ab plane and 15.5 along c, with a harmonic mean of 13.8.", "The remaining notes are on the crystal's structure and ground state.", "The magnetic order is undecided, since the lowest states are too close to rank with confidence."]}, "run_times": {"this_property": ["r²SCAN single point with band energies, 18 runs (20 atoms, 288 k-points, spin-polarised): from 33 s (bands at 45 k-points) to 1.7 min (bands at 160 k-points) on 16 vCPUs, summing to 20 min.", "BoltzTraP2, band interpolation and Boltzmann transport, 5 runs (20 atoms): from 9 s (38 bands, 45 irreducible k-points) to 38 s (40 bands, 1,380 irreducible k-points) on 4 vCPUs (AMD EPYC), summing to 90 s.", "Together these used 5.4 vCPU-hours."]}}